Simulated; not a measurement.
{"formula": "ScRuRhAl", "space_group": "Pmmm", "property": "Mössbauer parameters", "of": {"nucleus": "99Ru"}, "method": {"name": "r²SCAN", "program": "dft", "known_error": "In our tests its isomer shifts missed 11 measured ones by 0.06 mm/s on average, of a range of 1.9."}, "notes": ["The parameters are for atoms at rest. Velocities are for the γ ray of 89.4 keV. The coupling is eQVzz, for the excited level's tabulated quadrupole moment Q of +231 mb (Stone, IAEA, INDC(NDS)-0833, 2021).", "The isomer shift is against Ru metal, from the density at the nucleus by a straight line that is fitted to the measured shifts of 11 sites. Four of those are complex ions, which we calculated in salts of our own choice. We haven't compared this nucleus's calculated couplings with measured ones."], "structure": {"cell": {"a": 3.138, "b": 4.332, "c": 4.333}, "sites": [["Sc", "1a", 0, 0, 0], ["Ru", "1d", 0.5, 0, 0.5], ["Rh", "1f", 0.5, 0.5, 0], ["Al", "1g", 0, 0.5, 0.5]], "relaxed_in": "r²SCAN", "starting_structure": "a calculated one from the Alexandria database"}, "values": {"sites": {"Ru": {"isomer_shift_mm_per_s": -0.36, "quadrupole_coupling_mm_per_s": 0.47, "Vzz_1e21_V_per_m2": 6.02, "asymmetry": 0.06, "Vzz_axis": "along c"}}}, "ground_state": {"method": "r²SCAN", "program": "dft", "energy_above_hull_meV_per_atom": 12, "magnetic_order": "none"}, "notes_on_the_results": {"notes": ["By Löwdin's projections, Ru's d orbitals hold 7.63 electrons, and dxy + dx²−y² − (dxz + dyz)/2 − dz² is −0.08, with z along the axis of Vzz. These counts move charge from anions to cations, so they compare only between sites with like neighbours, and to about 0.03 electron. A positive imbalance makes Vzz more positive, but uneven p orbitals, which aren't counted, often outweigh it."]}, "run_times": {"this_property": ["r²SCAN single point with electric field gradients, 2 runs (4 atoms): 9 s (6,656 k-points) and 25 s (16,200 k-points) on 16 vCPUs (AMD EPYC).", "r²SCAN single point (4 atoms, 3,388 k-points): 23 s on 4 vCPUs (AMD EPYC).", "Together these used 11 vCPU-minutes."]}}